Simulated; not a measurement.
{"material": "amorphous Be₀.₉Si₀.₁O₁.₁ on GaN", "family": "amorphous insulators on GaN and silicon carbide", "design": {"channel": "GaN", "host": "Be", "guest": "Si", "share": 0.1, "nitrogen": 0}, "what": "one periodic stack of amorphous Be₀.₉Si₀.₁O₁.₁ and GaN(0001), with two interfaces", "formula": "Be66Ga120H18N120O89Si7", "method": "Quenched from the melt with the learned potential PET-MAD, and partly relaxed in r²SCAN with the channel's inner planes held. The barriers use this stack's line-up, HSE06 edges for the channel, and dielectric-dependent PBE0 edges for the vibrating glass. The channel is two mirrored halves, whose backs are capped with hydrogen and face each other across a gap.", "check_against_measurements": {"summary": "Barriers for holes were compared with 18 photoemission values from three groups, mostly of simple oxides on GaN. A change of insulator within one group's values was 0.63 eV off, against 1.03 eV for predicting no change, but among the metal oxides alone it was hardly better than predicting no change. Barriers for electrons failed the same check (1.6 eV off, no better than no change), and oxynitrides, the interface's own dipole and the other properties are unchecked.", "properties": {"barrier for holes": {"bar": "missed, with an error in a change of 0.63 eV, where 0.5 was allowed and predicting no change gives 1.03", "least_change_taken_as_resolved": "0.65 eV"}}, "failed": {"barrier for electrons": "an error in a change of 1.63 eV, against a bar of 0.50 and 1.60 for predicting no change"}}, "known_limit": "Against 12 measured cases on GaN and SiC, ten of this method's conduction edges were within about 0.8 eV, as often high as low. MgO's was about 3 eV too low, and that of an oxide of Al and Ti 1.5 eV too high. So a change in the barrier for electrons between insulators was no better than predicting none.", "caveats": ["By our own rule, a cell is partly crystallised if its cations' strongest Bragg peak is over half a perfect crystal's. Glassy ones have 0.15 to 0.4 of it, and some lie between.", "The hybrid's gaps of these glasses can miss those of real films by about 2 eV either way. Silica's is 9.9 eV against a measured 8.9 (Afanas'ev and Stesmans, 2000), and MgO's barriers on GaN are 2.3 eV for holes and 0.1 for electrons, against a measured 1.2 and 2.8 (Supardan and colleagues, 2019)."], "quench_ps": 14.7, "partly_crystallised": false, "strongest_bragg_peak_of_the_cations": 0.248, "barriers_ev": {"electrons": 3.002, "holes": 2.327}, "r2scan_gap_at_one_k_point_ev": 2.095, "largest_force_left_ev_angstrom": 0.039, "structure_from_learned_potential": {"lattice_angstrom": [[9.567, 5.524, 0.0], [-9.567, 5.524, 0.0], [0.0, 0.0, 44.99]], "sites_fractional": [["Ga", 0.9972, 0.5017, 0.621], ["Ga", 0.1619, 0.83, 0.6232], ["Ga", 0.9934, 0.9898, 0.6215], ["Ga", 0.17, 0.3344, 0.6213], ["Ga", 0.3342, 0.664, 0.6219], ["Ga", 0.3326, 0.1721, 0.6261], ["Ga", 0.5052, 0.5002, 0.6256], ["Ga", 0.6604, 0.8341, 0.6238], ["Ga", 0.4872, 0.9846, 0.6241], ["Ga", 0.667, 0.3316, 0.6249], ["Ga", 0.8303, 0.6645, 0.6231], ["Ga", 0.838, 0.1621, 0.6231], ["N", 0.1676, 0.6666, 0.6087], ["N", 0.3295, 0.0044, 0.6105], ["N", 0.1618, 0.1611, 0.6102], ["N", 0.3383, 0.4967, 0.6082], ["N", 0.4973, 0.8293, 0.6068], ["N", 0.5001, 0.3304, 0.61], ["N", 0.665, 0.6691, 0.6101], ["N", 0.8303, 0.9951, 0.6083], ["N", 0.6639, 0.159, 0.6125], ["N", 0.8283, 0.4972, 0.6082], ["N", 0.9964, 0.8274, 0.6079], ["N", 0.9995, 0.3327, 0.6095], ["Ga", 0.1677, 0.6674, 0.5656], ["Ga", 0.333, 0.0013, 0.5667], ["Ga", 0.1669, 0.1657, 0.5661], ["Ga", 0.3353, 0.5001, 0.5656], ["Ga", 0.5, 0.833, 0.565], ["Ga", 0.4997, 0.333, 0.5667], ["Ga", 0.6659, 0.6671, 0.5665], ["Ga", 0.8323, 0.9987, 0.5654], ["Ga", 0.6658, 0.1655, 0.5672], ["Ga", 0.8319, 0.4997, 0.5655], ["Ga", 0.9994, 0.832, 0.5653], ["Ga", 0.9998, 0.3331, 0.5656], ["N", 0.0, 0.5, 0.5517], ["N", 0.1667, 0.8333, 0.5517], ["N", 0.0, 0.0, 0.5517], ["N", 0.1667, 0.3333, 0.5517], ["N", 0.3333, 0.6667, 0.5517], ["N", 0.3333, 0.1667, 0.5517], ["N", 0.5, 0.5, 0.5517], ["N", 0.6667, 0.8333, 0.5517], ["N", 0.5, 0.0, 0.5517], ["N", 0.6667, 0.3333, 0.5517], ["N", 0.8333, 0.6667, 0.5517], ["N", 0.8333, 0.1667, 0.5517], ["Ga", 0.0, 0.5, 0.5082], ["Ga", 0.1667, 0.8333, 0.5082], ["Ga", 0.0, 0.0, 0.5082], ["Ga", 0.1667, 0.3333, 0.5082], ["Ga", 0.3333, 0.6667, 0.5082], ["Ga", 0.3333, 0.1667, 0.5082], ["Ga", 0.5, 0.5, 0.5082], ["Ga", 0.6667, 0.8333, 0.5082], ["Ga", 0.5, 0.0, 0.5082], ["Ga", 0.6667, 0.3333, 0.5082], ["Ga", 0.8333, 0.6667, 0.5082], ["Ga", 0.8333, 0.1667, 0.5082], ["N", 0.1667, 0.6667, 0.494], ["N", 0.3333, 1.0, 0.494], ["N", 0.1667, 0.1667, 0.494], ["N", 0.3333, 0.5, 0.494], ["N", 0.5, 0.8333, 0.494], ["N", 0.5, 0.3333, 0.494], ["N", 0.6667, 0.6667, 0.494], ["N", 0.8333, 1.0, 0.494], ["N", 0.6667, 0.1667, 0.494], ["N", 0.8333, 0.5, 0.494], ["N", 0.0, 0.8333, 0.494], ["N", 1.0, 0.3333, 0.494], ["Ga", 0.1667, 0.6667, 0.4505], ["Ga", 0.3333, 1.0, 0.4505], ["Ga", 0.1667, 0.1667, 0.4505], ["Ga", 0.3333, 0.5, 0.4505], ["Ga", 0.5, 0.8333, 0.4505], ["Ga", 0.5, 0.3333, 0.4505], ["Ga", 0.6667, 0.6667, 0.4505], ["Ga", 0.8333, 1.0, 0.4505], ["Ga", 0.6667, 0.1667, 0.4505], ["Ga", 0.8333, 0.5, 0.4505], ["Ga", 0.0, 0.8333, 0.4505], ["Ga", 1.0, 0.3333, 0.4505], ["N", 0.0, 0.5, 0.4362], ["N", 0.1667, 0.8333, 0.4362], ["N", 0.0, 0.0, 0.4362], ["N", 0.1667, 0.3333, 0.4362], ["N", 0.3333, 0.6667, 0.4362], ["N", 0.3333, 0.1667, 0.4362], ["N", 0.5, 0.5, 0.4362], ["N", 0.6667, 0.8333, 0.4362], ["N", 0.5, 0.0, 0.4362], ["N", 0.6667, 0.3333, 0.4362], ["N", 0.8333, 0.6667, 0.4362], ["N", 0.8333, 0.1667, 0.4362], ["Ga", 0.0, 0.5, 0.3927], ["Ga", 0.1667, 0.8333, 0.3927], ["Ga", 0.0, 0.0, 0.3927], ["Ga", 0.1667, 0.3333, 0.3927], ["Ga", 0.3333, 0.6667, 0.3927], ["Ga", 0.3333, 0.1667, 0.3927], ["Ga", 0.5, 0.5, 0.3927], ["Ga", 0.6667, 0.8333, 0.3927], ["Ga", 0.5, 0.0, 0.3927], ["Ga", 0.6667, 0.3333, 0.3927], ["Ga", 0.8333, 0.6667, 0.3927], ["Ga", 0.8333, 0.1667, 0.3927], ["N", 0.1667, 0.6667, 0.3785], ["N", 0.3333, 1.0, 0.3785], ["N", 0.1667, 0.1667, 0.3785], ["N", 0.3333, 0.5, 0.3785], ["N", 0.5, 0.8333, 0.3785], ["N", 0.5, 0.3333, 0.3785], ["N", 0.6667, 0.6667, 0.3785], ["N", 0.8333, 1.0, 0.3785], ["N", 0.6667, 0.1667, 0.3785], ["N", 0.8333, 0.5, 0.3785], ["N", 0.0, 0.8333, 0.3785], ["N", 1.0, 0.3333, 0.3785], ["H", 0.3333, 1.0, 0.3558], ["H", 0.1667, 0.1667, 0.3558], ["H", 0.3333, 0.5, 0.3558], ["H", 0.5, 0.8333, 0.3558], ["H", 0.6667, 0.6667, 0.3558], ["H", 0.6667, 0.1667, 0.3558], ["H", 0.8333, 0.5, 0.3558], ["H", 0.0, 0.8333, 0.3558], ["H", 1.0, 0.3333, 0.3558], ["Ga", 0.0009, 0.5082, 0.0012], ["Ga", 0.1715, 0.837, 0.0015], ["Ga", 0.0012, 0.001, 0.0038], ["Ga", 0.1643, 0.3353, 0.0006], ["Ga", 0.3324, 0.6759, 0.9967], ["Ga", 0.3326, 0.1695, 0.0009], ["Ga", 0.5051, 0.5097, 0.0002], ["Ga", 0.6728, 0.8347, 0.0012], ["Ga", 0.5067, 0.003, 0.9988], ["Ga", 0.6736, 0.3392, 0.9991], ["Ga", 0.8348, 0.6667, 0.0008], ["Ga", 0.8381, 0.165, 0.9988], ["N", 0.1699, 0.6718, 0.0154], ["N", 0.3405, 0.0062, 0.0141], ["N", 0.1678, 0.1702, 0.0156], ["N", 0.3327, 0.506, 0.0122], ["N", 0.5034, 0.8338, 0.0129], ["N", 0.5013, 0.3368, 0.0123], ["N", 0.6716, 0.6701, 0.0161], ["N", 0.8353, 0.0015, 0.0158], ["N", 0.6719, 0.169, 0.0127], ["N", 0.8345, 0.5034, 0.0159], ["N", 0.0025, 0.8331, 0.0148], ["N", 0.9986, 0.3372, 0.0135], ["Ga", 0.1675, 0.6671, 0.058], ["Ga", 0.3348, 0.001, 0.0577], ["Ga", 0.1673, 0.1677, 0.0586], ["Ga", 0.3333, 0.5017, 0.0567], ["Ga", 0.4998, 0.8327, 0.0569], ["Ga", 0.5008, 0.3342, 0.057], ["Ga", 0.6677, 0.6672, 0.0584], ["Ga", 0.8329, 0.0002, 0.0585], ["Ga", 0.6676, 0.167, 0.0568], ["Ga", 0.8335, 0.5004, 0.0583], ["Ga", 0.9999, 0.8321, 0.0582], ["Ga", 0.9994, 0.3336, 0.0573], ["N", 0.0, 0.5, 0.072], ["N", 0.1667, 0.8333, 0.072], ["N", 0.0, 0.0, 0.072], ["N", 0.1667, 0.3333, 0.072], ["N", 0.3333, 0.6667, 0.072], ["N", 0.3333, 0.1667, 0.072], ["N", 0.5, 0.5, 0.072], ["N", 0.6667, 0.8333, 0.072], ["N", 0.5, 0.0, 0.072], ["N", 0.6667, 0.3333, 0.072], ["N", 0.8333, 0.6667, 0.072], ["N", 0.8333, 0.1667, 0.072], ["Ga", 0.0, 0.5, 0.1155], ["Ga", 0.1667, 0.8333, 0.1155], ["Ga", 0.0, 0.0, 0.1155], ["Ga", 0.1667, 0.3333, 0.1155], ["Ga", 0.3333, 0.6667, 0.1155], ["Ga", 0.3333, 0.1667, 0.1155], ["Ga", 0.5, 0.5, 0.1155], ["Ga", 0.6667, 0.8333, 0.1155], ["Ga", 0.5, 0.0, 0.1155], ["Ga", 0.6667, 0.3333, 0.1155], ["Ga", 0.8333, 0.6667, 0.1155], ["Ga", 0.8333, 0.1667, 0.1155], ["N", 0.1667, 0.6667, 0.1297], ["N", 0.3333, 1.0, 0.1297], ["N", 0.1667, 0.1667, 0.1297], ["N", 0.3333, 0.5, 0.1297], ["N", 0.5, 0.8333, 0.1297], ["N", 0.5, 0.3333, 0.1297], ["N", 0.6667, 0.6667, 0.1297], ["N", 0.8333, 1.0, 0.1297], ["N", 0.6667, 0.1667, 0.1297], ["N", 0.8333, 0.5, 0.1297], ["N", 0.0, 0.8333, 0.1297], ["N", 1.0, 0.3333, 0.1297], ["Ga", 0.1667, 0.6667, 0.1732], ["Ga", 0.3333, 1.0, 0.1732], ["Ga", 0.1667, 0.1667, 0.1732], ["Ga", 0.3333, 0.5, 0.1732], ["Ga", 0.5, 0.8333, 0.1732], ["Ga", 0.5, 0.3333, 0.1732], ["Ga", 0.6667, 0.6667, 0.1732], ["Ga", 0.8333, 1.0, 0.1732], ["Ga", 0.6667, 0.1667, 0.1732], ["Ga", 0.8333, 0.5, 0.1732], ["Ga", 0.0, 0.8333, 0.1732], ["Ga", 1.0, 0.3333, 0.1732], ["N", 0.0, 0.5, 0.1874], ["N", 0.1667, 0.8333, 0.1874], ["N", 0.0, 0.0, 0.1874], ["N", 0.1667, 0.3333, 0.1874], ["N", 0.3333, 0.6667, 0.1874], ["N", 0.3333, 0.1667, 0.1874], ["N", 0.5, 0.5, 0.1874], ["N", 0.6667, 0.8333, 0.1874], ["N", 0.5, 0.0, 0.1874], ["N", 0.6667, 0.3333, 0.1874], ["N", 0.8333, 0.6667, 0.1874], ["N", 0.8333, 0.1667, 0.1874], ["Ga", 0.0, 0.5, 0.2309], ["Ga", 0.1667, 0.8333, 0.2309], ["Ga", 0.0, 0.0, 0.2309], ["Ga", 0.1667, 0.3333, 0.2309], ["Ga", 0.3333, 0.6667, 0.2309], ["Ga", 0.3333, 0.1667, 0.2309], ["Ga", 0.5, 0.5, 0.2309], ["Ga", 0.6667, 0.8333, 0.2309], ["Ga", 0.5, 0.0, 0.2309], ["Ga", 0.6667, 0.3333, 0.2309], ["Ga", 0.8333, 0.6667, 0.2309], ["Ga", 0.8333, 0.1667, 0.2309], ["N", 0.1667, 0.6667, 0.2451], ["N", 0.3333, 1.0, 0.2451], ["N", 0.1667, 0.1667, 0.2451], ["N", 0.3333, 0.5, 0.2451], ["N", 0.5, 0.8333, 0.2451], ["N", 0.5, 0.3333, 0.2451], ["N", 0.6667, 0.6667, 0.2451], ["N", 0.8333, 1.0, 0.2451], ["N", 0.6667, 0.1667, 0.2451], ["N", 0.8333, 0.5, 0.2451], ["N", 0.0, 0.8333, 0.2451], ["N", 1.0, 0.3333, 0.2451], ["H", 0.3333, 1.0, 0.2678], ["H", 0.1667, 0.1667, 0.2678], ["H", 0.3333, 0.5, 0.2678], ["H", 0.5, 0.8333, 0.2678], ["H", 0.6667, 0.6667, 0.2678], ["H", 0.6667, 0.1667, 0.2678], ["H", 0.8333, 0.5, 0.2678], ["H", 0.0, 0.8333, 0.2678], ["H", 1.0, 0.3333, 0.2678], ["O", 0.9573, 0.7976, 0.712], ["O", 0.871, 0.1308, 0.9594], ["Si", 0.0071, 0.6267, 0.8014], ["O", 0.03, 0.9656, 0.8542], ["O", 0.9309, 0.664, 0.7721], ["O", 0.8869, 0.9897, 0.9112], ["Be", 0.427, 0.1101, 0.8539], ["O", 0.3303, 0.2171, 0.6679], ["O", 0.7487, 0.8435, 0.865], ["O", 0.6936, 0.3624, 0.6657], ["O", 0.7681, 0.3796, 0.7578], ["Be", 0.6803, 0.3305, 0.9278], ["Be", 0.5102, 0.6044, 0.8109], ["O", 0.8397, 0.1122, 0.8696], ["O", 0.5352, 0.0698, 0.8649], ["Be", 0.8573, 0.5162, 0.9468], ["Be", 0.458, 0.1673, 0.7959], ["Be", 0.3968, 0.752, 0.7374], ["Be", 0.2515, 0.3359, 0.8878], ["Be", 0.9808, 0.8055, 0.6766], ["Be", 0.3856, 0.5135, 0.859], ["O", 0.8687, 0.7683, 0.8215], ["Be", 0.2432, 0.4952, 0.6753], ["Be", 0.2472, 0.6198, 0.8876], ["O", 0.9956, 0.5291, 0.6605], ["Be", 0.7123, 0.5133, 0.6764], ["Si", 0.7569, 0.9632, 0.8882], ["Be", 0.8835, 0.1621, 0.8342], ["O", 0.847, 0.4706, 0.9126], ["Be", 0.6098, 0.2572, 0.7566], ["Be", 0.6505, 0.1929, 0.885], ["O", 0.3644, 0.7598, 0.8737], ["Be", 0.2631, 0.9818, 0.8959], ["O", 0.3537, 0.9298, 0.911], ["O", 0.1327, 0.9797, 0.9124], ["O", 0.2778, 0.159, 0.9587], ["O", 0.0201, 0.1284, 0.7608], ["Be", 0.8801, 0.3622, 0.741], ["O", 0.7778, 0.0869, 0.7709], ["O", 0.4822, 0.7887, 0.7086], ["Be", 0.252, 0.9847, 0.7262], ["O", 0.6316, 0.1077, 0.6865], ["O", 0.2502, 0.1156, 0.7399], ["Si", 0.8701, 0.017, 0.7789], ["O", 0.8622, 0.349, 0.7054], ["O", 0.0064, 0.552, 0.9615], ["O", 0.8657, 0.1306, 0.664], ["Be", 0.1462, 0.6186, 0.9432], ["Be", 0.5936, 0.5252, 0.7263], ["O", 0.7379, 0.5364, 0.7137], ["O", 0.5533, 0.4894, 0.665], ["O", 0.0363, 0.6032, 0.7214], ["O", 0.1702, 0.8623, 0.7471], ["Be", 0.7311, 0.4591, 0.8876], ["Be", 0.2766, 0.8507, 0.8096], ["O", 0.6144, 0.9401, 0.9045], ["O", 0.3331, 0.3557, 0.9173], ["O", 0.5934, 0.3798, 0.9077], ["O", 0.2865, 0.0628, 0.8667], ["Be", 0.4669, 0.7872, 0.7868], ["O", 0.275, 0.6137, 0.7511], ["O", 0.5287, 0.1965, 0.7271], ["O", 0.2388, 0.4758, 0.872], ["Si", 0.6848, 0.6783, 0.947], ["O", 0.6611, 0.7046, 0.7227], ["Si", 0.1524, 0.0001, 0.948], ["Be", 0.8182, 0.6252, 0.8377], ["O", 0.293, 0.7163, 0.9583], ["O", 0.1467, 0.3136, 0.9596], ["Be", 0.7233, 0.1569, 0.7911], ["O", 0.4808, 0.2838, 0.7716], ["Be", 0.1885, 0.9644, 0.7731], ["Be", 0.4184, 0.3306, 0.8337], ["O", 0.3541, 0.6311, 0.6614], ["Be", 0.142, 0.5333, 0.7328], ["Be", 0.1851, 0.512, 0.7779], ["O", 0.1011, 0.5587, 0.797], ["O", 0.4619, 0.6398, 0.8397], ["O", 0.8345, 0.6682, 0.6643], ["O", 0.774, 0.2201, 0.8226], ["O", 0.1973, 0.8902, 0.9607], ["O", 0.8734, 0.5314, 0.8237], ["Be", 0.2025, 0.2302, 0.6783], ["Be", 0.7217, 0.7003, 0.8811], ["O", 0.5028, 0.4629, 0.8123], ["O", 0.4628, 0.8724, 0.7604], ["O", 0.1152, 0.1857, 0.8835], ["Be", 0.8604, 0.4039, 0.8453], ["Be", 0.7769, 0.5245, 0.752], ["O", 0.6492, 0.5519, 0.7625], ["O", 0.7855, 0.9701, 0.7057], ["Be", 0.0455, 0.8765, 0.8248], ["Be", 0.8669, 0.9864, 0.9477], ["O", 0.1169, 0.7761, 0.8197], ["Be", 0.721, 0.2703, 0.6874], ["Be", 0.7982, 0.6994, 0.7109], ["Be", 0.9809, 0.2064, 0.8888], ["O", 0.344, 0.981, 0.7023], ["O", 0.1353, 0.5889, 0.9104], ["O", 0.7302, 0.839, 0.9609], ["Be", 0.455, 0.7865, 0.6741], ["O", 0.0636, 0.9396, 0.7922], ["Be", 0.4569, 0.9921, 0.773], ["Be", 0.8708, 0.904, 0.8385], ["Be", 0.5987, 0.0412, 0.9305], ["O", 0.7227, 0.3766, 0.9607], ["O", 0.4962, 0.2223, 0.8291], ["O", 0.9891, 0.4461, 0.8645], ["O", 0.3875, 0.8057, 0.8142], ["Be", 0.4652, 0.3833, 0.9001], ["O", 0.1943, 0.3477, 0.6622], ["O", 0.7536, 0.5929, 0.8679], ["O", 0.8729, 0.0223, 0.8159], ["Be", 0.2827, 0.8938, 0.6752], ["Be", 0.1674, 0.2888, 0.8145], ["Be", 0.418, 0.2482, 0.737], ["Be", 0.5404, 0.4334, 0.7825], ["Be", 0.7035, 0.0212, 0.6795], ["Be", 0.6418, 0.2196, 0.8386], ["O", 0.3916, 0.8769, 0.6573], ["Be", 0.9831, 0.4547, 0.9008], ["O", 0.5, 0.9829, 0.9582], ["O", 0.0763, 0.1422, 0.702], ["O", 0.8134, 0.6506, 0.9587], ["O", 0.0266, 0.3875, 0.7506], ["Si", 0.0012, 0.4929, 0.6937], ["O", 0.4127, 0.3934, 0.8673], ["O", 0.9872, 0.308, 0.9125], ["O", 0.1432, 0.4836, 0.6998], ["Be", 0.9992, 0.2606, 0.9434], ["Be", 0.1813, 0.1141, 0.8526], ["O", 0.6246, 0.8666, 0.6629], ["Be", 0.6361, 0.8172, 0.707], ["O", 0.6575, 0.1851, 0.9179], ["Be", 0.5013, 0.0833, 0.7047], ["Be", 0.4513, 0.3598, 0.6832], ["Be", 0.0945, 0.4108, 0.853], ["O", 0.1964, 0.377, 0.7856], ["Be", 0.4065, 0.7409, 0.8427], ["Be", 0.1137, 0.1185, 0.7353], ["O", 0.5798, 0.1368, 0.7818], ["Be", 0.4543, 0.9121, 0.8873], ["O", 0.4518, 0.3845, 0.7173], ["O", 0.7195, 0.3291, 0.8645], ["O", 0.1332, 0.8405, 0.6638], ["O", 0.0081, 0.985, 0.9616], ["Be", 0.9157, 0.8051, 0.7855], ["Be", 0.2593, 0.2884, 0.945], ["Be", 0.6629, 0.7134, 0.7611], ["O", 0.5462, 0.705, 0.7842], ["O", 0.0446, 0.2828, 0.8331], ["O", 0.9611, 0.9501, 0.663], ["O", 0.6732, 0.6886, 0.9123], ["Be", 0.0724, 0.2913, 0.7649], ["O", 0.2528, 0.2266, 0.8276], ["O", 0.8166, 0.8536, 0.7692], ["Be", 0.0369, 0.0197, 0.8908], ["Be", 0.0365, 0.7416, 0.7332], ["Be", 0.3461, 0.8759, 0.9448], ["O", 0.3317, 0.9961, 0.7912], ["O", 0.5363, 0.5657, 0.9615], ["Si", 0.9236, 0.0457, 0.6848]]}, "structure_after_r2scan": {"lattice_angstrom": [[9.567, 5.524, 0.0], [-9.567, 5.524, 0.0], [0.0, 0.0, 44.99]], "sites_fractional": [["Ga", 0.996, 0.5012, 0.6211], ["Ga", 0.1623, 0.8307, 0.6236], ["Ga", 0.9927, 0.9899, 0.6214], ["Ga", 0.1689, 0.3345, 0.6215], ["Ga", 0.3325, 0.6629, 0.6222], ["Ga", 0.3326, 0.173, 0.6262], ["Ga", 0.5044, 0.5002, 0.6249], ["Ga", 0.659, 0.834, 0.6233], ["Ga", 0.4865, 0.9835, 0.6245], ["Ga", 0.6662, 0.3306, 0.6249], ["Ga", 0.8302, 0.6646, 0.6218], ["Ga", 0.8368, 0.1616, 0.6233], ["N", 0.1664, 0.6665, 0.6089], ["N", 0.3294, 0.0046, 0.6107], ["N", 0.1615, 0.1616, 0.6103], ["N", 0.3369, 0.4964, 0.6082], ["N", 0.4945, 0.8279, 0.6067], ["N", 0.4999, 0.3303, 0.6098], ["N", 0.6644, 0.6694, 0.6095], ["N", 0.83, 0.9954, 0.6082], ["N", 0.6631, 0.158, 0.6125], ["N", 0.8279, 0.496, 0.6079], ["N", 0.9977, 0.8291, 0.6077], ["N", 0.9986, 0.3323, 0.6095], ["Ga", 0.1675, 0.6675, 0.5658], ["Ga", 0.333, 0.0015, 0.5669], ["Ga", 0.1669, 0.1658, 0.5663], ["Ga", 0.3351, 0.5003, 0.5656], ["Ga", 0.4995, 0.8328, 0.565], ["Ga", 0.4999, 0.3329, 0.5666], ["Ga", 0.6657, 0.6671, 0.5663], ["Ga", 0.8323, 0.9988, 0.5654], ["Ga", 0.6656, 0.1653, 0.5673], ["Ga", 0.832, 0.4994, 0.5654], ["Ga", 0.9999, 0.8324, 0.5652], ["Ga", 0.9997, 0.3331, 0.5658], ["N", 0.0, 0.5, 0.5517], ["N", 0.1667, 0.8333, 0.5517], ["N", 0.0, 0.0, 0.5517], ["N", 0.1667, 0.3333, 0.5517], ["N", 0.3333, 0.6667, 0.5517], ["N", 0.3333, 0.1667, 0.5517], ["N", 0.5, 0.5, 0.5517], ["N", 0.6667, 0.8333, 0.5517], ["N", 0.5, 0.0, 0.5517], ["N", 0.6667, 0.3333, 0.5517], ["N", 0.8333, 0.6667, 0.5517], ["N", 0.8333, 0.1667, 0.5517], ["Ga", 0.0, 0.5, 0.5082], ["Ga", 0.1667, 0.8333, 0.5082], ["Ga", 0.0, 0.0, 0.5082], ["Ga", 0.1667, 0.3333, 0.5082], ["Ga", 0.3333, 0.6667, 0.5082], ["Ga", 0.3333, 0.1667, 0.5082], ["Ga", 0.5, 0.5, 0.5082], ["Ga", 0.6667, 0.8333, 0.5082], ["Ga", 0.5, 0.0, 0.5082], ["Ga", 0.6667, 0.3333, 0.5082], ["Ga", 0.8333, 0.6667, 0.5082], ["Ga", 0.8333, 0.1667, 0.5082], ["N", 0.1667, 0.6667, 0.494], ["N", 0.3333, 1.0, 0.494], ["N", 0.1667, 0.1667, 0.494], ["N", 0.3333, 0.5, 0.494], ["N", 0.5, 0.8333, 0.494], ["N", 0.5, 0.3333, 0.494], ["N", 0.6667, 0.6667, 0.494], ["N", 0.8333, 1.0, 0.494], ["N", 0.6667, 0.1667, 0.494], ["N", 0.8333, 0.5, 0.494], ["N", 0.0, 0.8333, 0.494], ["N", 1.0, 0.3333, 0.494], ["Ga", 0.1667, 0.6667, 0.4505], ["Ga", 0.3333, 1.0, 0.4505], ["Ga", 0.1667, 0.1667, 0.4505], ["Ga", 0.3333, 0.5, 0.4505], ["Ga", 0.5, 0.8333, 0.4505], ["Ga", 0.5, 0.3333, 0.4505], ["Ga", 0.6667, 0.6667, 0.4505], ["Ga", 0.8333, 1.0, 0.4505], ["Ga", 0.6667, 0.1667, 0.4505], ["Ga", 0.8333, 0.5, 0.4505], ["Ga", 0.0, 0.8333, 0.4505], ["Ga", 1.0, 0.3333, 0.4505], ["N", 0.0, 0.5, 0.4362], ["N", 0.1667, 0.8333, 0.4362], ["N", 0.0, 0.0, 0.4362], ["N", 0.1667, 0.3333, 0.4362], ["N", 0.3333, 0.6667, 0.4362], ["N", 0.3333, 0.1667, 0.4362], ["N", 0.5, 0.5, 0.4362], ["N", 0.6667, 0.8333, 0.4362], ["N", 0.5, 0.0, 0.4362], ["N", 0.6667, 0.3333, 0.4362], ["N", 0.8333, 0.6667, 0.4362], ["N", 0.8333, 0.1667, 0.4362], ["Ga", 0.0, 0.5, 0.3927], ["Ga", 0.1667, 0.8333, 0.3927], ["Ga", 0.0, 0.0, 0.3927], ["Ga", 0.1667, 0.3333, 0.3927], ["Ga", 0.3333, 0.6667, 0.3927], ["Ga", 0.3333, 0.1667, 0.3927], ["Ga", 0.5, 0.5, 0.3927], ["Ga", 0.6667, 0.8333, 0.3927], ["Ga", 0.5, 0.0, 0.3927], ["Ga", 0.6667, 0.3333, 0.3927], ["Ga", 0.8333, 0.6667, 0.3927], ["Ga", 0.8333, 0.1667, 0.3927], ["N", 0.1667, 0.6667, 0.3785], ["N", 0.3333, 1.0, 0.3785], ["N", 0.1667, 0.1667, 0.3785], ["N", 0.3333, 0.5, 0.3785], ["N", 0.5, 0.8333, 0.3785], ["N", 0.5, 0.3333, 0.3785], ["N", 0.6667, 0.6667, 0.3785], ["N", 0.8333, 1.0, 0.3785], ["N", 0.6667, 0.1667, 0.3785], ["N", 0.8333, 0.5, 0.3785], ["N", 0.0, 0.8333, 0.3785], ["N", 1.0, 0.3333, 0.3785], ["H", 0.3333, 1.0, 0.3558], ["H", 0.1667, 0.1667, 0.3558], ["H", 0.3333, 0.5, 0.3558], ["H", 0.5, 0.8333, 0.3558], ["H", 0.6667, 0.6667, 0.3558], ["H", 0.6667, 0.1667, 0.3558], ["H", 0.8333, 0.5, 0.3558], ["H", 0.0, 0.8333, 0.3558], ["H", 1.0, 0.3333, 0.3558], ["Ga", 0.0012, 0.5081, 0.0014], ["Ga", 0.1712, 0.8363, 0.0018], ["Ga", 0.0014, 0.0007, 0.004], ["Ga", 0.1644, 0.3346, 0.0009], ["Ga", 0.3333, 0.6759, 0.9972], ["Ga", 0.333, 0.1689, 0.0012], ["Ga", 0.505, 0.5094, 0.0006], ["Ga", 0.6731, 0.8346, 0.0014], ["Ga", 0.5067, 0.0029, 0.999], ["Ga", 0.6741, 0.3391, 0.9994], ["Ga", 0.8348, 0.6666, 0.0008], ["Ga", 0.8378, 0.1645, 0.9989], ["N", 0.1704, 0.6717, 0.0156], ["N", 0.3407, 0.0059, 0.0144], ["N", 0.1681, 0.1698, 0.0158], ["N", 0.3328, 0.5056, 0.0125], ["N", 0.5043, 0.834, 0.0133], ["N", 0.5017, 0.3366, 0.0126], ["N", 0.6722, 0.6702, 0.0162], ["N", 0.8357, 0.0013, 0.016], ["N", 0.6722, 0.169, 0.013], ["N", 0.835, 0.5038, 0.0161], ["N", 0.0023, 0.8328, 0.015], ["N", 0.9988, 0.3369, 0.0137], ["Ga", 0.1675, 0.6671, 0.0582], ["Ga", 0.3349, 0.001, 0.0578], ["Ga", 0.1672, 0.1676, 0.0587], ["Ga", 0.3332, 0.5017, 0.0568], ["Ga", 0.4999, 0.8328, 0.057], ["Ga", 0.5008, 0.3341, 0.0571], ["Ga", 0.6679, 0.6674, 0.0585], ["Ga", 0.8329, 0.0002, 0.0586], ["Ga", 0.6676, 0.1669, 0.0569], ["Ga", 0.8336, 0.5007, 0.0583], ["Ga", 0.9998, 0.832, 0.0582], ["Ga", 0.9992, 0.3336, 0.0574], ["N", 0.0, 0.5, 0.072], ["N", 0.1667, 0.8333, 0.072], ["N", 0.0, 0.0, 0.072], ["N", 0.1667, 0.3333, 0.072], ["N", 0.3333, 0.6667, 0.072], ["N", 0.3333, 0.1667, 0.072], ["N", 0.5, 0.5, 0.072], ["N", 0.6667, 0.8333, 0.072], ["N", 0.5, 0.0, 0.072], ["N", 0.6667, 0.3333, 0.072], ["N", 0.8333, 0.6667, 0.072], ["N", 0.8333, 0.1667, 0.072], ["Ga", 0.0, 0.5, 0.1155], ["Ga", 0.1667, 0.8333, 0.1155], ["Ga", 0.0, 0.0, 0.1155], ["Ga", 0.1667, 0.3333, 0.1155], ["Ga", 0.3333, 0.6667, 0.1155], ["Ga", 0.3333, 0.1667, 0.1155], ["Ga", 0.5, 0.5, 0.1155], ["Ga", 0.6667, 0.8333, 0.1155], ["Ga", 0.5, 0.0, 0.1155], ["Ga", 0.6667, 0.3333, 0.1155], ["Ga", 0.8333, 0.6667, 0.1155], ["Ga", 0.8333, 0.1667, 0.1155], ["N", 0.1667, 0.6667, 0.1297], ["N", 0.3333, 1.0, 0.1297], ["N", 0.1667, 0.1667, 0.1297], ["N", 0.3333, 0.5, 0.1297], ["N", 0.5, 0.8333, 0.1297], ["N", 0.5, 0.3333, 0.1297], ["N", 0.6667, 0.6667, 0.1297], ["N", 0.8333, 1.0, 0.1297], ["N", 0.6667, 0.1667, 0.1297], ["N", 0.8333, 0.5, 0.1297], ["N", 0.0, 0.8333, 0.1297], ["N", 1.0, 0.3333, 0.1297], ["Ga", 0.1667, 0.6667, 0.1732], ["Ga", 0.3333, 1.0, 0.1732], ["Ga", 0.1667, 0.1667, 0.1732], ["Ga", 0.3333, 0.5, 0.1732], ["Ga", 0.5, 0.8333, 0.1732], ["Ga", 0.5, 0.3333, 0.1732], ["Ga", 0.6667, 0.6667, 0.1732], ["Ga", 0.8333, 1.0, 0.1732], ["Ga", 0.6667, 0.1667, 0.1732], ["Ga", 0.8333, 0.5, 0.1732], ["Ga", 0.0, 0.8333, 0.1732], ["Ga", 1.0, 0.3333, 0.1732], ["N", 0.0, 0.5, 0.1874], ["N", 0.1667, 0.8333, 0.1874], ["N", 0.0, 0.0, 0.1874], ["N", 0.1667, 0.3333, 0.1874], ["N", 0.3333, 0.6667, 0.1874], ["N", 0.3333, 0.1667, 0.1874], ["N", 0.5, 0.5, 0.1874], ["N", 0.6667, 0.8333, 0.1874], ["N", 0.5, 0.0, 0.1874], ["N", 0.6667, 0.3333, 0.1874], ["N", 0.8333, 0.6667, 0.1874], ["N", 0.8333, 0.1667, 0.1874], ["Ga", 0.0, 0.5, 0.2309], ["Ga", 0.1667, 0.8333, 0.2309], ["Ga", 0.0, 0.0, 0.2309], ["Ga", 0.1667, 0.3333, 0.2309], ["Ga", 0.3333, 0.6667, 0.2309], ["Ga", 0.3333, 0.1667, 0.2309], ["Ga", 0.5, 0.5, 0.2309], ["Ga", 0.6667, 0.8333, 0.2309], ["Ga", 0.5, 0.0, 0.2309], ["Ga", 0.6667, 0.3333, 0.2309], ["Ga", 0.8333, 0.6667, 0.2309], ["Ga", 0.8333, 0.1667, 0.2309], ["N", 0.1667, 0.6667, 0.2451], ["N", 0.3333, 1.0, 0.2451], ["N", 0.1667, 0.1667, 0.2451], ["N", 0.3333, 0.5, 0.2451], ["N", 0.5, 0.8333, 0.2451], ["N", 0.5, 0.3333, 0.2451], ["N", 0.6667, 0.6667, 0.2451], ["N", 0.8333, 1.0, 0.2451], ["N", 0.6667, 0.1667, 0.2451], ["N", 0.8333, 0.5, 0.2451], ["N", 0.0, 0.8333, 0.2451], ["N", 1.0, 0.3333, 0.2451], ["H", 0.3333, 1.0, 0.2678], ["H", 0.1667, 0.1667, 0.2678], ["H", 0.3333, 0.5, 0.2678], ["H", 0.5, 0.8333, 0.2678], ["H", 0.6667, 0.6667, 0.2678], ["H", 0.6667, 0.1667, 0.2678], ["H", 0.8333, 0.5, 0.2678], ["H", 0.0, 0.8333, 0.2678], ["H", 1.0, 0.3333, 0.2678], ["O", 0.9533, 0.7959, 0.7111], ["O", 0.8701, 0.1292, 0.9597], ["Si", 0.0158, 0.6263, 0.8062], ["O", 0.0314, 0.9652, 0.856], ["O", 0.9314, 0.6566, 0.7783], ["O", 0.8883, 0.9873, 0.912], ["Be", 0.4303, 0.1085, 0.8546], ["O", 0.3295, 0.219, 0.668], ["O", 0.7482, 0.8432, 0.866], ["O", 0.6913, 0.3623, 0.6653], ["O", 0.7682, 0.3794, 0.7606], ["Be", 0.681, 0.3259, 0.9287], ["Be", 0.5155, 0.6034, 0.8126], ["O", 0.8404, 0.1113, 0.8707], ["O", 0.5318, 0.0631, 0.867], ["Be", 0.8586, 0.516, 0.9472], ["Be", 0.4594, 0.164, 0.7956], ["Be", 0.3955, 0.7462, 0.7381], ["Be", 0.252, 0.3352, 0.8888], ["Be", 0.9765, 0.8036, 0.6755], ["Be", 0.3896, 0.512, 0.8604], ["O", 0.8701, 0.7672, 0.8243], ["Be", 0.2396, 0.4938, 0.6759], ["Be", 0.2504, 0.6181, 0.8886], ["O", 0.9964, 0.5229, 0.6608], ["Be", 0.7101, 0.5169, 0.6751], ["Si", 0.7584, 0.9631, 0.8893], ["Be", 0.8789, 0.1577, 0.8344], ["O", 0.8501, 0.4719, 0.9131], ["Be", 0.6088, 0.2579, 0.7561], ["Be", 0.6522, 0.1875, 0.8854], ["O", 0.3671, 0.7581, 0.875], ["Be", 0.2643, 0.9832, 0.8967], ["O", 0.3516, 0.928, 0.9118], ["O", 0.1354, 0.9823, 0.9132], ["O", 0.2787, 0.1585, 0.9593], ["O", 0.0201, 0.1259, 0.7616], ["Be", 0.8777, 0.3638, 0.7423], ["O", 0.7706, 0.0694, 0.7708], ["O", 0.4824, 0.7859, 0.7092], ["Be", 0.2507, 0.9891, 0.7268], ["O", 0.63, 0.1081, 0.6865], ["O", 0.254, 0.124, 0.7374], ["Si", 0.8718, 0.0114, 0.7798], ["O", 0.8572, 0.3499, 0.7069], ["O", 0.0076, 0.5529, 0.9619], ["O", 0.8633, 0.1296, 0.6642], ["Be", 0.1491, 0.6202, 0.9442], ["Be", 0.5968, 0.5222, 0.7262], ["O", 0.7285, 0.5374, 0.7101], ["O", 0.5498, 0.4913, 0.6641], ["O", 0.0372, 0.6051, 0.7214], ["O", 0.1627, 0.8635, 0.7471], ["Be", 0.7303, 0.46, 0.8896], ["Be", 0.2844, 0.8506, 0.8127], ["O", 0.617, 0.9389, 0.9061], ["O", 0.3343, 0.3546, 0.9181], ["O", 0.5932, 0.3748, 0.9089], ["O", 0.2898, 0.0648, 0.8675], ["Be", 0.4732, 0.7864, 0.7883], ["O", 0.2714, 0.6101, 0.7522], ["O", 0.5366, 0.2078, 0.7253], ["O", 0.2421, 0.4747, 0.8727], ["Si", 0.6826, 0.6768, 0.9474], ["O", 0.662, 0.7059, 0.7261], ["Si", 0.1529, 0.9999, 0.9487], ["Be", 0.8181, 0.6255, 0.84], ["O", 0.2955, 0.7179, 0.959], ["O", 0.1463, 0.311, 0.96], ["Be", 0.7129, 0.1379, 0.7905], ["O", 0.4788, 0.2809, 0.7717], ["Be", 0.1836, 0.9474, 0.7759], ["Be", 0.4168, 0.328, 0.8343], ["O", 0.3489, 0.6308, 0.662], ["Be", 0.1395, 0.53, 0.7338], ["Be", 0.1846, 0.5097, 0.7793], ["O", 0.1078, 0.5569, 0.8009], ["O", 0.469, 0.6392, 0.8416], ["O", 0.8371, 0.668, 0.6623], ["O", 0.7605, 0.1955, 0.8218], ["O", 0.196, 0.8891, 0.9613], ["O", 0.8789, 0.5334, 0.8278], ["Be", 0.2, 0.2292, 0.6785], ["Be", 0.7164, 0.6989, 0.8819], ["O", 0.5028, 0.4592, 0.8131], ["O", 0.4616, 0.8643, 0.7615], ["O", 0.1167, 0.1859, 0.8843], ["Be", 0.868, 0.42, 0.8507], ["Be", 0.7889, 0.5269, 0.7645], ["O", 0.6577, 0.55, 0.7647], ["O", 0.7812, 0.9659, 0.7056], ["Be", 0.0491, 0.8765, 0.828], ["Be", 0.8669, 0.9848, 0.9482], ["O", 0.1247, 0.7769, 0.8236], ["Be", 0.7132, 0.2723, 0.6887], ["Be", 0.7949, 0.6963, 0.7126], ["Be", 0.9831, 0.2082, 0.8888], ["O", 0.3442, 0.977, 0.7043], ["O", 0.1401, 0.5876, 0.9118], ["O", 0.7303, 0.8379, 0.9613], ["Be", 0.4554, 0.787, 0.6743], ["O", 0.0668, 0.9354, 0.7952], ["Be", 0.4533, 0.9837, 0.7732], ["Be", 0.8719, 0.9037, 0.84], ["Be", 0.6042, 0.0405, 0.9314], ["O", 0.725, 0.3755, 0.9612], ["O", 0.5001, 0.2172, 0.829], ["O", 0.998, 0.451, 0.8665], ["O", 0.3969, 0.8077, 0.8162], ["Be", 0.4653, 0.3791, 0.901], ["O", 0.1915, 0.3472, 0.6624], ["O", 0.7496, 0.5901, 0.8697], ["O", 0.8757, 0.0196, 0.8168], ["Be", 0.2824, 0.8945, 0.6762], ["Be", 0.1638, 0.285, 0.8153], ["Be", 0.4187, 0.2519, 0.7358], ["Be", 0.5374, 0.4297, 0.7829], ["Be", 0.6993, 0.0198, 0.679], ["Be", 0.6492, 0.2216, 0.8377], ["O", 0.3901, 0.8782, 0.6579], ["Be", 0.9883, 0.4545, 0.9026], ["O", 0.502, 0.9836, 0.9585], ["O", 0.0719, 0.1416, 0.7022], ["O", 0.8115, 0.6487, 0.9588], ["O", 0.0227, 0.387, 0.7524], ["Si", 0.9981, 0.4895, 0.6943], ["O", 0.4154, 0.3905, 0.8681], ["O", 0.9885, 0.3066, 0.9132], ["O", 0.1389, 0.4779, 0.7011], ["Be", 0.9988, 0.2587, 0.944], ["Be", 0.1826, 0.1156, 0.8541], ["O", 0.6211, 0.8713, 0.6615], ["Be", 0.6362, 0.8176, 0.7109], ["O", 0.6636, 0.1841, 0.9185], ["Be", 0.5015, 0.0843, 0.7049], ["Be", 0.4505, 0.3642, 0.6832], ["Be", 0.0979, 0.412, 0.8533], ["O", 0.1939, 0.3736, 0.7866], ["Be", 0.415, 0.7415, 0.8445], ["Be", 0.1143, 0.1209, 0.7351], ["O", 0.5758, 0.1305, 0.7798], ["Be", 0.4527, 0.912, 0.8882], ["O", 0.4508, 0.3895, 0.7176], ["O", 0.7221, 0.3245, 0.865], ["O", 0.133, 0.8417, 0.6643], ["O", 0.0087, 0.9851, 0.9621], ["Be", 0.9191, 0.8014, 0.7887], ["Be", 0.2604, 0.2876, 0.9457], ["Be", 0.6678, 0.7106, 0.7631], ["O", 0.5511, 0.7032, 0.786], ["O", 0.0417, 0.2812, 0.8342], ["O", 0.959, 0.9503, 0.6629], ["O", 0.6659, 0.6848, 0.9129], ["Be", 0.0694, 0.2891, 0.7659], ["O", 0.2517, 0.2252, 0.8285], ["O", 0.8234, 0.8483, 0.7711], ["Be", 0.0375, 0.0192, 0.892], ["Be", 0.0425, 0.747, 0.7291], ["Be", 0.3485, 0.8763, 0.9453], ["O", 0.3304, 0.9875, 0.792], ["O", 0.5349, 0.5644, 0.962], ["Si", 0.92, 0.044, 0.6849]]}, "definitions": "The barrier for holes is the channel's valence edge less the insulator's, and that for electrons is the insulator's conduction edge less the channel's. By our own rule, the glass's valence edge passes over one filled level for every 20 anions, which in oxides usually puts it 0.2 to 0.7 eV under the highest, and with nitrogen can put it further. Its conduction edge passes over up to as many empty levels that are spread over fewer than ten atoms.", "run_times": ["r²SCAN and HSE06 on the channel's crystal (4 atoms): 11 s on 16 vCPUs (Intel Xeon).", "melt, quench and vibrations of the glass with PET-MAD, 6 runs (145 atoms): 2,583 to 5,007 s each on 4 vCPUs (AMD EPYC).", "r²SCAN relaxation of the glass in the DFT code, 6 runs (145 atoms): 66 to 202 s each on 16 vCPUs (AMD EPYC).", "levels of the glass in the DFT code, once with HSE06 and twice with dielectric-dependent PBE0, 6 runs (145 atoms): 202 to 421 s each on 16 vCPUs (AMD EPYC, Intel Xeon).", "melt and quench of the insulator on the channel with PET-MAD, 10 runs (330 atoms): 1,390 to 1,966 s each on 16 vCPUs (AMD EPYC).", "r²SCAN relaxation of the stack in the DFT code, 10 runs (420 atoms): 330 to 718 s each on 16 vCPUs (AMD EPYC, Intel Xeon)."]}